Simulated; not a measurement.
{"formula": "BaGe2", "space_group": "I4_1/amd", "property": "relaxed structure and ground state", "method": {"name": "AM05", "program": "VASP 6.6.1", "in_general": "The crystal is relaxed with density functional theory in VASP, a plane-wave PAW code, using AM05, a GGA functional, with spin. DFT starts from a learned potential's guess (PET-MAD or PET-OMat) where that lies near the starting structure, and from the starting structure too where the guess goes far. A few collinear magnetic orders are tried wherever a moment survives, and the relaxation keeps the starting symmetry unless such an order lowers it. All this is at 0 K, for perfectly ordered crystals, without zero-point energy, spin–orbit coupling, a Hubbard U or long-range dispersion forces. VASP gives the energies, forces and stresses, and our own optimiser moves the atoms and the cell, with the stress corrected for the finite cutoff."}, "structure": {"origin_choice": 2, "cell": {"a": 4.734, "c": 14.604}, "sites": [["Ba", "4a", 0, 0.75, 0.125], ["Ge", "8e", 0, 0.25, 0.2911]], "relaxed_in": "AM05", "starting_structure": "a measured one from the Crystallography Open Database", "before_relaxation": {"space_group": "I4_1/amd", "origin_choice": 2, "cell": {"a": 4.769, "c": 14.737}, "sites": [["Ba", "4a", 0, 0.75, 0.125], ["Ge", "8e", 0, 0.25, 0.2918]]}}, "values": {"volume_Å3_per_atom": 27.27, "density_g_per_cm3": 5.73, "formation_energy_eV_per_atom": -0.527, "band_gap_eV": 0.0, "magnetic_order": "none"}, "measured": ["Measured at an unlisted temperature: a = 4.769 Å and c = 14.737 Å (Zeitschrift für Naturforschung B 35, 397, 1980; COD 7221343). That crystal was made under high pressure. The relaxed volume is 2.4% smaller. In the measured cell, the relaxed fractional coordinates put every atom within 0.01 Å of its measured place."], "notes_on_the_results": {"notes": ["Relaxed BaGe₂: space group I4_1/amd, 6 atoms in the primitive cell, 27.27 Å³ per atom, 5.73 g/cm³", "Neighbours: Ba has 12 Ge (4 at 3.39 and 8 at 3.56 Å). Ge has 3 Ge (1 at 2.45 and 2 at 2.65 Å) and 6 Ba (2 at 3.39 and 4 at 3.56 Å).", "Formation energy: −0.527 eV per atom, from bcc Ba (space group Im-3m) and Ge (space group Fd-3m).", "Magnetism: no moments survive from a start with parallel spins.", "Band gap (AM05): none, so it is a metal. The density of states at the Fermi level, averaged over about 0.1 eV, is 0.38 per eV per atom."]}, "run_times": {"this_calculation": ["VASP, AM05 single point, 2 runs (6 atoms): 20 s (32 k-points, spin-polarised, light settings) and 59 s (288 k-points) on 16 vCPUs.", "The learned potential PET-OMat, finite-difference Hessian to precondition DFT's relaxation, 2 runs (6 atoms): 8 s each on 4 vCPUs (Intel Xeon).", "VASP, AM05 relaxation, 2 runs (6 atoms, 3 steps): 2.0 min (147 k-points) and 2.4 min (288 k-points) on 16 vCPUs.", "VASP, AM05 single point with band energies (6 atoms, 288 k-points, bands at 87 k-points): 84 s on 16 vCPUs (AMD EPYC).", "Together these used 1.9 vCPU-hours."]}}